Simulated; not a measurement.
{"material": "ZnO with Li on 16.7% of the cation sites and Sc on 16.7% of the cation sites, stress-free", "wanted": "its permittivity, stiffness and piezoelectric constants", "series": ["ZnO with 8 Li on cation sites and 8 X on cation sites, in a cell of 48 formula units, stress-free: the element X changes", "ZnO with n Li on cation sites and n Sc on cation sites, in a cell of 48 formula units, stress-free: the number n changes"], "method": "Plane-wave PAW DFT in our DFT code, at 0 K, in a neutral periodic cell of 48 formula units, Zn32Li8Sc8O48, with a smooth cutoff centred at 570 eV (510 in HSE06). Structures were searched with the learned potential PET-MAD, and relaxed on the forces of r²SCAN+rVV10. The cations are in one fixed quasi-random arrangement. The cell's a and c are relaxed, and it keeps its hexagonal shape. Values in r²SCAN, PBEsol, LDA and HSE06 are each relaxed again in that functional, on its own lattice. Gaps are between the last filled and the first empty level on four k-points that include Γ, after a search for lower electronic states. Optical permittivities and Born charges are by perturbation theory, on k-points that our DFT code refines. The ions' harmonic response, the stiffness and the Berry phases are by finite differences on a shifted 2×2×2 k-mesh, and in HSE06 on those four points.", "definitions": "Permittivities are relative and at fixed strain, stiffnesses are at fixed field, and piezoelectric constants are the proper ones. All are those of one domain, with no part from moving walls, hopping defects or a change of phase. Axis 3 is c, from a cation to the anion that it bonds along c, and the tensors are averaged about it. d33f = e33/C33 and e31f = e31 − e33·C13/C33 are a clamped film's, kt² = e33²/(e33² + ε₀·ε33·C33), and the sound speed is the longitudinal one at open circuit. The effective polar frequency is that at which one vibration with all the Born charges' strength would give the ions' part of the permittivity. The shifts are means along axis 3, for a field or a strain along it, and linearity is tested only there. Coordinations are Hoppe's effective ones.", "known_errors": ["Mean errors of r²SCAN+rVV10 against measurements at room temperature, with marks that were set beforehand: undoped wurtzites' stiffness, 5% on 15 values (mark 10%); undoped wurtzites' piezoelectric constants, 17% on 6 values (mark 20%); undoped wurtzites' static permittivity, 8% on 5 values (mark 15%); d33 in wurtzite alloys other than AlScN, 57% on 4 values (mark 30%), which misses; their gain in d33, 37% on 6 changes with doping (mark 50%); wurtzites' optical permittivity, 12% on 11 values (mark 10%) and 37% on 5 changes with doping (mark 50%), which misses.", "For ZnO and its alloys alone, the sizes were off by these amounts: static permittivity +12 to +18% (2 values); constants e +9 to +43% (3 values); constants d +71 to +122% (2 values); stiffness −19 to +14% (5 values); optical permittivity +13 to +20% (7 values).", "Most alloys' measured values are films' or resonators', and laboratories differ by up to about half, so that error may not all be the method's. Strained films, GaN's piezoelectric constants and hosts other than AlN, GaN and ZnO weren't checked against measurements.", "Against denser k-meshes, in three alloys, the semilocal permittivities, stiffnesses and e33 moved by 0.2% at most, and the shears' e by under 2%.", "In 8 polar cells VASP, along our DFT code's patterns of shifts, differed on average by 12.6% in the ions' part of ε33, 1.2% in e33 and 0.3% in C33.", "In 12 nitride alloys, the standard deviation between two or three quasi-random arrangements was 0 to 8% in e33, 1 to 12% in d33f and 0 to 5% in ε33."], "phases": {"wurtzite": {"static_permittivity_33": {"r²SCAN+rVV10": 13.44, "r²SCAN": 13.8, "PBEsol": 14.94, "LDA": 13.8, "HSE06": 13.69}, "static_permittivity_11": {"r²SCAN+rVV10": 9.01, "r²SCAN": 9.09, "PBEsol": 9.7, "LDA": 9.27, "HSE06": 8.75}, "optical_permittivity_33": {"r²SCAN+rVV10": 3.99, "r²SCAN": 3.95, "PBEsol": 4.44, "LDA": 4.39, "HSE06": 3.59}, "optical_permittivity_11": {"r²SCAN+rVV10": 3.93, "r²SCAN": 3.9, "PBEsol": 4.34, "LDA": 4.3, "HSE06": 3.54}, "e33_C_per_m2": {"r²SCAN+rVV10": 2.29, "r²SCAN": 2.28, "PBEsol": 2.34, "LDA": 2.27, "HSE06": 2.3}, "e31_C_per_m2": {"r²SCAN+rVV10": -0.6, "r²SCAN": -0.54, "PBEsol": -0.53, "LDA": -0.61, "HSE06": -0.46}, "e15_C_per_m2": {"r²SCAN+rVV10": -0.42, "r²SCAN": -0.39, "PBEsol": -0.39, "LDA": -0.43, "HSE06": -0.34}, "d33_pm_per_V": {"r²SCAN+rVV10": 44.1, "r²SCAN": 43.2, "PBEsol": 47.0, "LDA": 39.8, "HSE06": 47.2}, "d31_pm_per_V": {"r²SCAN+rVV10": -17.3, "r²SCAN": -16.4, "PBEsol": -17.7, "LDA": -15.8, "HSE06": -16.6}, "d15_pm_per_V": {"r²SCAN+rVV10": -9.9, "r²SCAN": -9.1, "PBEsol": -10.0, "LDA": -10.4, "HSE06": -7.3}, "d33f_pm_per_V": {"r²SCAN+rVV10": 17.78, "r²SCAN": 18.59, "PBEsol": 20.08, "LDA": 16.52, "HSE06": 21.19}, "e31f_C_per_m2": {"r²SCAN+rVV10": -2.33, "r²SCAN": -2.25, "PBEsol": -2.32, "LDA": -2.28, "HSE06": -2.27}, "thickness_coupling_kt2_percent": {"r²SCAN+rVV10": 25.5, "r²SCAN": 25.8, "PBEsol": 26.2, "LDA": 23.5, "HSE06": 28.7}, "C33_GPa": {"r²SCAN+rVV10": 129, "r²SCAN": 123, "PBEsol": 117, "LDA": 137, "HSE06": 109}, "C11_GPa": {"r²SCAN+rVV10": 171, "r²SCAN": 170, "PBEsol": 164, "LDA": 178, "HSE06": 171}, "C12_GPa": {"r²SCAN+rVV10": 112, "r²SCAN": 106, "PBEsol": 103, "LDA": 115, "HSE06": 100}, "C13_GPa": {"r²SCAN+rVV10": 98, "r²SCAN": 92, "PBEsol": 89, "LDA": 101, "HSE06": 85}, "C44_GPa": {"r²SCAN+rVV10": 42, "r²SCAN": 43, "PBEsol": 40, "LDA": 41, "HSE06": 46}, "sound_speed_along_c_km_per_s": {"r²SCAN+rVV10": 5.96, "r²SCAN": 5.87, "PBEsol": 5.72, "LDA": 5.98, "HSE06": 5.67}, "gap_eV": {"r²SCAN+rVV10": 1.81, "r²SCAN": 1.84, "PBEsol": 1.36, "LDA": 1.45, "HSE06": 3.0}, "lattice_constants_A": {"r²SCAN+rVV10": [3.301, 4.946], "r²SCAN": [3.307, 4.983], "PBEsol": [3.297, 4.985], "LDA": [3.258, 4.909], "HSE06": [3.315, 5.011]}, "what_explains_them_in_r²SCAN+rVV10": {"c_over_a": 1.499, "mean_u": 0.4047, "least_and_most_buckling_of_a_column_A": [0.29, 0.58], "volume_per_cation_site_A3": 23.33, "density_g_per_cm3": 4.856, "by_element": {"Zn": {"coordination": 3.9, "bond_A": 1.965, "bader_charge_e": 1.28, "born_charge_11_33_e": [2.04, 2.09], "shift_against_O_pm_per_MV_per_cm": 0.47, "shift_against_O_pm_per_percent_of_strain": 1.7}, "Li": {"coordination": 3.8, "bond_A": 1.957, "bader_charge_e": 0.89, "born_charge_11_33_e": [1.02, 1.05], "shift_against_O_pm_per_MV_per_cm": 0.46, "shift_against_O_pm_per_percent_of_strain": 1.18}, "Sc": {"coordination": 4.2, "bond_A": 2.012, "bader_charge_e": 2.03, "born_charge_11_33_e": [3.27, 3.58], "shift_against_O_pm_per_MV_per_cm": 0.84, "shift_against_O_pm_per_percent_of_strain": 2.36}, "O": {"coordination": 4.0, "bond_A": 1.979, "bader_charge_e": -1.34, "born_charge_11_33_e": [-2.08, -2.16]}}, "largest_shear_stress_that_the_held_shape_leaves_GPa": 0.4, "effective_polar_frequency_11_33_per_cm": [400, 306], "ions'_part_of_the_permittivity_33": {"linear": 9.45, "between fields of ±1 MV/cm": 9.46}, "with_the_ions_clamped": {"e33_C_per_m2": -0.46, "C33_GPa": 266}, "ions'_part_of_e33_C_per_m2": {"linear": 2.75, "between strains of ±0.5%": 2.75}}}}, "changes": {"from": "ZnO, stress-free", "the wurtzite phase's static permittivity along c": {"r²SCAN+rVV10": 3.92, "r²SCAN": 4.15, "PBEsol": 4.08, "LDA": 3.69, "HSE06": 4.65, "methods_agree_on_the_sign": "yes"}, "the wurtzite phase's e33, in C/m²": {"r²SCAN+rVV10": 0.96, "r²SCAN": 1.02, "PBEsol": 1.09, "LDA": 0.95, "HSE06": 1.14, "methods_agree_on_the_sign": "yes"}, "the wurtzite phase's d33 with its plane clamped, in pm/V": {"r²SCAN+rVV10": 11.83, "r²SCAN": 12.88, "PBEsol": 14.33, "LDA": 11.01, "HSE06": 15.89, "methods_agree_on_the_sign": "yes"}, "the wurtzite phase's thickness coupling kt², in %": {"r²SCAN+rVV10": 16.9, "r²SCAN": 18.0, "PBEsol": 19.3, "LDA": 16.0, "HSE06": 21.6, "methods_agree_on_the_sign": "yes"}, "the wurtzite phase's C33, in GPa": {"r²SCAN+rVV10": -94, "r²SCAN": -98, "PBEsol": -100, "LDA": -102, "HSE06": -110, "methods_agree_on_the_sign": "yes"}}, "r²SCAN+rVV10_structure_of_the_wurtzite_phase": {"cell_A": [[9.902, 0.0, 0.0], [0.0, 11.434, 0.0], [0.0, 0.0, 9.893]], "fractional_positions": {"Zn": "0.9890 0.0021 0.9992; 0.1713 0.2394 0.0040; 0.0086 0.1654 0.2517; 0.9930 0.0005 0.5009; 0.1708 0.2447 0.4998; 0.0035 0.1679 0.7487; 0.1855 0.4082 0.7478; 0.0042 0.6682 0.2576; 0.1665 0.9278 0.2498; 0.0021 0.4955 0.5234; 0.9871 0.6693 0.7511; 0.1734 0.9494 0.7555; 0.3329 0.1688 0.2479; 0.5029 0.3991 0.2546; 0.4981 0.2419 0.5312; 0.3368 0.4921 0.0153; 0.5069 0.7645 0.9870; 0.4946 0.9311 0.2468; 0.5095 0.7588 0.5128; 0.4898 0.9234 0.7541; 0.8293 0.2327 0.0021; 0.6560 0.1601 0.2473; 0.6609 0.9970 0.4935; 0.8301 0.2431 0.5021; 0.6699 0.1540 0.7483; 0.8220 0.4078 0.7546; 0.6585 0.4968 0.9891; 0.8306 0.9215 0.2403; 0.6682 0.5032 0.5162; 0.8275 0.7537 0.4987; 0.6653 0.6714 0.7691; 0.8267 0.9176 0.7652", "Li": "0.1660 0.4106 0.2545; 0.3353 0.0054 0.0029; 0.3396 0.0081 0.4952; 0.3273 0.1586 0.7445; 0.4985 0.4237 0.7481; 0.3496 0.6555 0.7632; 0.6640 0.9915 0.0023; 0.8366 0.7582 0.0063", "Sc": "0.0023 0.4966 0.9806; 0.1648 0.7623 0.9656; 0.1732 0.7594 0.5296; 0.4958 0.2433 0.9549; 0.3297 0.6730 0.2239; 0.3342 0.4961 0.4871; 0.8403 0.4109 0.2492; 0.6713 0.6694 0.2260", "O": "0.9984 0.0027 0.2006; 0.1652 0.2538 0.2006; 0.9984 0.1671 0.4510; 0.1593 0.4181 0.4513; 0.9938 0.0000 0.7001; 0.1645 0.2497 0.6968; 0.9998 0.1698 0.9491; 0.1755 0.4146 0.9516; 0.0004 0.5041 0.1880; 0.1575 0.7566 0.1844; 0.0085 0.6657 0.4636; 0.1563 0.9114 0.4494; 0.9981 0.4959 0.7286; 0.1666 0.7503 0.7347; 0.9956 0.6668 0.9526; 0.1628 0.9298 0.9517; 0.3283 0.0041 0.1985; 0.5009 0.2479 0.1746; 0.3404 0.1781 0.4453; 0.5107 0.4117 0.4547; 0.3342 0.9995 0.6822; 0.5057 0.2513 0.7287; 0.3268 0.1628 0.9412; 0.4947 0.4208 0.9470; 0.3402 0.4991 0.2246; 0.5011 0.7570 0.2009; 0.3287 0.6729 0.4379; 0.4986 0.9130 0.4439; 0.3306 0.5049 0.6836; 0.5008 0.7462 0.7078; 0.3344 0.6645 0.9909; 0.4934 0.9214 0.9496; 0.6653 0.9992 0.1989; 0.8319 0.2443 0.2051; 0.6619 0.1689 0.4492; 0.8368 0.4192 0.4519; 0.6660 0.9933 0.6918; 0.8323 0.2478 0.7002; 0.6703 0.1567 0.9484; 0.8285 0.4086 0.9661; 0.6679 0.4923 0.2020; 0.8423 0.7498 0.2074; 0.6661 0.6627 0.4354; 0.8315 0.9153 0.4437; 0.6715 0.5063 0.7123; 0.8275 0.7497 0.6972; 0.6692 0.6655 0.9809; 0.8328 0.9133 0.9576"}}, "run_times": ["one phase's search with PET-MAD, and its r²SCAN+rVV10 relaxations in our DFT code, 2 runs (96 atoms): 120 to 486 s each on 8 vCPUs (Intel Xeon).", "r²SCAN+rVV10 relaxations and responses to fields and strains, for 1 phase, in our DFT code (96 atoms): 3,184 s on 16 vCPUs (AMD EPYC).", "the phases relaxed again in r²SCAN, in our DFT code, with steps from PET-MAD (96 atoms): 54 s on 8 vCPUs (Intel Xeon).", "r²SCAN relaxations and responses to fields and strains, for 1 phase, in our DFT code (96 atoms): 8,315 s on 16 vCPUs (Intel Xeon).", "the phases relaxed again in PBEsol, in our DFT code, with steps from PET-MAD (96 atoms): 45 s on 8 vCPUs (Intel Xeon).", "PBEsol relaxations and responses to fields and strains, for 1 phase, in our DFT code (96 atoms): 3,682 s on 16 vCPUs (Intel Xeon).", "the phases relaxed again in LDA, in our DFT code, with steps from PET-MAD (96 atoms): 75 s on 8 vCPUs (Intel Xeon).", "LDA relaxations and responses to fields and strains, for 1 phase, in our DFT code (96 atoms): 3,181 s on 16 vCPUs (Intel Xeon).", "HSE06 relaxations and responses to fields and strains, for 1 phase, in our DFT code (96 atoms): 19,940 s on 16 vCPUs (Intel Xeon)."]}